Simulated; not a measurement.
{"series": "Guests between the atoms in Te (P3_121)", "what_changes": "the guest", "about": "These values are gathered from the members' own records, and the series may have further members that aren't given here. A pair of members is compared in the methods that have both. The methods disagree on it if two put it in opposite orders, each by more than any stated margin, and it's otherwise too close to tell if one is within that margin. Signs are counted likewise. A percentage is null where the mean size is within the margin. Agreement between methods doesn't show that they're right.", "quantities": [{"quantity": "the donor level, at which it stops being positive, in eV below the conduction-band bottom", "methods_and_checks": ["Each member is one guest atom in a supercell at one k-point, corrected for the cell's size, and usually by a larger cell in r²SCAN, which in narrow gaps has four. With VASP its structures were searched for in PBEsol and relaxed in r²SCAN, with rVV10 where that is named. The hybrids HSE06 and DD-RSH-CAM, in our DFT code, start mainly from those and from each other's, and r²SCAN's levels are set against HSE06's band edges, so the three aren't independent. Spin–orbit coupling is left out. Where an element has several sites, members may be on different ones. A value that isn't settled is left out, and the members' own records have further doubts. On 104 measured levels r²SCAN was 14% of the gap off on average, which passed our mark. It missed on 3d metals on a site and in Ge. On 105 measured levels HSE06 was 13% of the gap off on average, which passed our mark. It missed on 3d metals on a site, on interstitials and in Ge. On 98 measured levels DD-RSH-CAM was 16% of the gap off on average, which passed our mark. It missed on 3d metals on a site, on interstitials, in Ge, on single acceptors, on interstitial hydrogen and on 3d metals. The tests of the method as it's run here weren't blind: the calculation, and our rules for which values count, were refined after results on those cases had been seen, though nothing was fitted to them. In earlier blind tests against measurement, all three passed our mark on hydrogen and missed it on single donors, and r²SCAN passed it on 3d metals and missed it on single acceptors. A level in the gap is never negative, so the tally of signs says nothing here."], "members": [{"member": "H", "note": "It is (+1/−1) in r²SCAN+rVV10. A hydrogen-like model gives it in DD-RSH-CAM.", "r²SCAN+rVV10": 0.08, "HSE06": 0.04, "DD-RSH-CAM": 0.0}, {"member": "Li", "note": "A hydrogen-like model gives it in each method.", "r²SCAN+rVV10": 0.0, "HSE06": 0.0, "DD-RSH-CAM": 0.0}, {"member": "B", "r²SCAN+rVV10": 0.27, "HSE06": 0.33, "DD-RSH-CAM": 0.22}, {"member": "C", "r²SCAN+rVV10": 0.36, "HSE06": 0.39, "DD-RSH-CAM": 0.31}, {"member": "N", "note": "None was found in HSE06 and DD-RSH-CAM.", "r²SCAN+rVV10": 0.49}, {"member": "O", "note": "None is counted, though there may be one, in each method."}, {"member": "F", "note": "It is (+1/−1) in each method.", "r²SCAN+rVV10": 0.27, "HSE06": 0.23, "DD-RSH-CAM": 0.12}, {"member": "Na", "note": "A hydrogen-like model gives it in each method.", "r²SCAN+rVV10": 0.0, "HSE06": 0.0, "DD-RSH-CAM": 0.0}, {"member": "Mg", "note": "It is (+2/0) in r²SCAN+rVV10 and HSE06. A hydrogen-like model gives it in DD-RSH-CAM.", "r²SCAN+rVV10": 0.03, "HSE06": 0.04, "DD-RSH-CAM": 0.0}, {"member": "Al", "note": "It is (+1/−1) in r²SCAN+rVV10 and DD-RSH-CAM.", "r²SCAN+rVV10": 0.15, "HSE06": 0.15, "DD-RSH-CAM": 0.07}, {"member": "Si", "note": "It is (+2/0) in DD-RSH-CAM.", "r²SCAN+rVV10": 0.34, "HSE06": 0.38, "DD-RSH-CAM": 0.28}, {"member": "P", "note": "It is (+1/−1) in DD-RSH-CAM.", "r²SCAN+rVV10": 0.26, "HSE06": 0.25, "DD-RSH-CAM": 0.17}, {"member": "Cl", "note": "It is (+1/−1) in each method.", "r²SCAN+rVV10": 0.08, "HSE06": 0.11, "DD-RSH-CAM": 0.03}, {"member": "Ar", "note": "None was found in each method."}, {"member": "K", "note": "A hydrogen-like model gives it in each method.", "r²SCAN+rVV10": 0.0, "HSE06": 0.0, "DD-RSH-CAM": 0.0}, {"member": "Cr", "note": "It isn't settled in DD-RSH-CAM.", "r²SCAN+rVV10": 0.03, "HSE06": 0.01}, {"member": "Fe", "note": "It isn't settled in HSE06 and DD-RSH-CAM.", "r²SCAN+rVV10": 0.03}, {"member": "Co", "note": "It isn't settled in HSE06 and DD-RSH-CAM.", "r²SCAN+rVV10": 0.07}, {"member": "Ni", "note": "It isn't settled in DD-RSH-CAM.", "r²SCAN+rVV10": 0.47, "HSE06": 0.11}, {"member": "Cu", "note": "A hydrogen-like model gives it in each method.", "r²SCAN+rVV10": 0.0, "HSE06": 0.0, "DD-RSH-CAM": 0.0}, {"member": "Zn", "note": "It is (+2/0) in each method.", "r²SCAN+rVV10": 0.2, "HSE06": 0.24, "DD-RSH-CAM": 0.12}, {"member": "As", "r²SCAN+rVV10": 0.22, "HSE06": 0.24, "DD-RSH-CAM": 0.14}, {"member": "Mo", "r²SCAN+rVV10": 0.25, "HSE06": 0.24, "DD-RSH-CAM": 0.11}, {"member": "Ru", "r²SCAN+rVV10": 0.23, "HSE06": 0.25, "DD-RSH-CAM": 0.23}, {"member": "Pd", "note": "It is (+2/0) in r²SCAN+rVV10 and HSE06. None is counted, though there may be one, in DD-RSH-CAM.", "r²SCAN+rVV10": 0.52, "HSE06": 0.58}, {"member": "Ag", "note": "A hydrogen-like model gives it in each method.", "r²SCAN+rVV10": 0.0, "HSE06": 0.0, "DD-RSH-CAM": 0.0}, {"member": "Ta", "note": "It is (+2/0) in HSE06.", "r²SCAN+rVV10": 0.17, "HSE06": 0.15, "DD-RSH-CAM": 0.09}, {"member": "W", "r²SCAN+rVV10": 0.26, "HSE06": 0.25, "DD-RSH-CAM": 0.17}, {"member": "Pt", "note": "None is counted, though there may be one, in r²SCAN+rVV10 and DD-RSH-CAM. It isn't settled in HSE06."}, {"member": "Au", "note": "A hydrogen-like model gives it in each method.", "r²SCAN+rVV10": 0.0, "HSE06": 0.0, "DD-RSH-CAM": 0.0}], "agreement": {"margin": 0.05, "all methods": {"on_each_member's_sign": {"agree": 14, "disagree": 0, "too_close_to_tell": 10}, "on_each_pair's_order": {"agree": 177, "disagree": 10, "too_close_to_tell": 89}}, "HSE06 against r²SCAN+rVV10": {"on_each_member's_sign": {"agree": 15, "disagree": 0, "too_close_to_tell": 9}, "on_each_pair's_order": {"agree": 188, "disagree": 10, "too_close_to_tell": 78}, "mean_difference": -0.00833, "mean_absolute_difference_as_percent_of_the_mean_size": 19.6, "mean_absolute_difference_in_changes_between_members_as_percent_of_their_mean_size": 33.3}, "DD-RSH-CAM against r²SCAN+rVV10": {"on_each_member's_sign": {"agree": 12, "disagree": 0, "too_close_to_tell": 9}, "on_each_pair's_order": {"agree": 136, "disagree": 0, "too_close_to_tell": 74}, "mean_difference": -0.0529, "mean_absolute_difference_as_percent_of_the_mean_size": 35.0, "mean_absolute_difference_in_changes_between_members_as_percent_of_their_mean_size": 36.3}}}, {"quantity": "the acceptor level, at which it turns negative, in eV above the valence-band top", "methods_and_checks": ["Each member is one guest atom in a supercell at one k-point, corrected for the cell's size, and usually by a larger cell in r²SCAN, which in narrow gaps has four. With VASP its structures were searched for in PBEsol and relaxed in r²SCAN, with rVV10 where that is named. The hybrids HSE06 and DD-RSH-CAM, in our DFT code, start mainly from those and from each other's, and r²SCAN's levels are set against HSE06's band edges, so the three aren't independent. Spin–orbit coupling is left out. Where an element has several sites, members may be on different ones. A value that isn't settled is left out, and the members' own records have further doubts. On 104 measured levels r²SCAN was 14% of the gap off on average, which passed our mark. It missed on 3d metals on a site and in Ge. On 105 measured levels HSE06 was 13% of the gap off on average, which passed our mark. It missed on 3d metals on a site, on interstitials and in Ge. On 98 measured levels DD-RSH-CAM was 16% of the gap off on average, which passed our mark. It missed on 3d metals on a site, on interstitials, in Ge, on single acceptors, on interstitial hydrogen and on 3d metals. The tests of the method as it's run here weren't blind: the calculation, and our rules for which values count, were refined after results on those cases had been seen, though nothing was fitted to them. In earlier blind tests against measurement, all three passed our mark on hydrogen and missed it on single donors, and r²SCAN passed it on 3d metals and missed it on single acceptors. A level in the gap is never negative, so the tally of signs says nothing here."], "members": [{"member": "H", "note": "It is (+1/−1) in r²SCAN+rVV10. None was found in DD-RSH-CAM.", "r²SCAN+rVV10": 0.53, "HSE06": 0.6}, {"member": "Li", "note": "None was found in each method."}, {"member": "B", "r²SCAN+rVV10": 0.47, "HSE06": 0.43, "DD-RSH-CAM": 0.34}, {"member": "C", "r²SCAN+rVV10": 0.4, "HSE06": 0.32, "DD-RSH-CAM": 0.23}, {"member": "N", "r²SCAN+rVV10": 0.22, "HSE06": 0.28, "DD-RSH-CAM": 0.18}, {"member": "O", "note": "None is counted, though there may be one, in each method."}, {"member": "F", "note": "It is (+1/−1) in each method.", "r²SCAN+rVV10": 0.34, "HSE06": 0.38, "DD-RSH-CAM": 0.29}, {"member": "Na", "note": "None was found in each method."}, {"member": "Mg", "note": "None is counted, though there may be one, in each method."}, {"member": "Al", "note": "It is (+1/−1) in r²SCAN+rVV10 and DD-RSH-CAM.", "r²SCAN+rVV10": 0.46, "HSE06": 0.51, "DD-RSH-CAM": 0.34}, {"member": "Si", "note": "None is counted, though there may be one, in r²SCAN+rVV10 and DD-RSH-CAM. It isn't settled in HSE06."}, {"member": "P", "note": "It is (+1/−1) in DD-RSH-CAM.", "r²SCAN+rVV10": 0.4, "HSE06": 0.36, "DD-RSH-CAM": 0.25}, {"member": "Cl", "note": "It is (+1/−1) in each method.", "r²SCAN+rVV10": 0.53, "HSE06": 0.5, "DD-RSH-CAM": 0.38}, {"member": "Ar", "note": "None was found in each method."}, {"member": "K", "note": "None was found in each method."}, {"member": "Ti", "note": "None is counted, though there may be one, in HSE06 and DD-RSH-CAM. It isn't settled in r²SCAN+rVV10."}, {"member": "Cr", "note": "None is counted, though there may be one, in each method."}, {"member": "Mn", "note": "None is counted, though there may be one, in r²SCAN+rVV10 and HSE06. It isn't settled in DD-RSH-CAM."}, {"member": "Fe", "note": "None was found in r²SCAN+rVV10. None is counted, though there may be one, in HSE06. It isn't settled in DD-RSH-CAM."}, {"member": "Co", "note": "None was found in r²SCAN+rVV10. None is counted, though there may be one, in HSE06 and DD-RSH-CAM."}, {"member": "Ni", "note": "None is counted, though there may be one, in r²SCAN+rVV10 and HSE06. It isn't settled in DD-RSH-CAM."}, {"member": "Cu", "note": "None was found in each method."}, {"member": "Zn", "note": "None is counted, though there may be one, in each method."}, {"member": "As", "r²SCAN+rVV10": 0.43, "HSE06": 0.43, "DD-RSH-CAM": 0.29}, {"member": "Mo", "note": "None is counted, though there may be one, in each method."}, {"member": "Ru", "r²SCAN+rVV10": 0.46, "HSE06": 0.49, "DD-RSH-CAM": 0.41}, {"member": "Pd", "note": "None is counted, though there may be one, in each method."}, {"member": "Ag", "note": "None was found in each method."}, {"member": "Ta", "r²SCAN+rVV10": 0.51, "HSE06": 0.53, "DD-RSH-CAM": 0.39}, {"member": "W", "note": "None is counted, though there may be one, in HSE06 and DD-RSH-CAM.", "r²SCAN+rVV10": 0.6}, {"member": "Pt", "note": "None is counted, though there may be one, in r²SCAN+rVV10 and DD-RSH-CAM. It isn't settled in HSE06."}, {"member": "Au", "note": "None is counted, though there may be one, in each method."}], "agreement": {"margin": 0.05, "all methods": {"on_each_member's_sign": {"agree": 11, "disagree": 0}, "on_each_pair's_order": {"agree": 31, "disagree": 1, "too_close_to_tell": 23}}, "HSE06 against r²SCAN+rVV10": {"on_each_member's_sign": {"agree": 11, "disagree": 0}, "on_each_pair's_order": {"agree": 33, "disagree": 1, "too_close_to_tell": 21}, "mean_difference": 0.00727, "mean_absolute_difference_as_percent_of_the_mean_size": 9.7, "mean_absolute_difference_in_changes_between_members_as_percent_of_their_mean_size": 56.6}, "DD-RSH-CAM against r²SCAN+rVV10": {"on_each_member's_sign": {"agree": 10, "disagree": 0}, "on_each_pair's_order": {"agree": 23, "disagree": 1, "too_close_to_tell": 21}, "mean_difference": -0.112, "mean_absolute_difference_as_percent_of_the_mean_size": 26.5, "mean_absolute_difference_in_changes_between_members_as_percent_of_their_mean_size": 53.7}}}, {"quantity": "formation energy from the elements at 0 K, with the Fermi level in mid-gap, in eV", "methods_and_checks": ["The guest comes from its element at 0 K, and any atom that it replaces returns to its own, so no compound limits their chemical potentials. The Fermi level is in the middle of HSE06's gap, and each method has its own lowest charge there. The elements have r²SCAN's structures and magnetic orders in each method, but for weak moments and moves worth under 0.05 eV, and any change that r²SCAN found in a larger supercell is added in each. Unless it's noted otherwise, the r²SCAN and rev-vdW-DF2 values are VASP's, shifted by our DFT code's difference from it on single points in r²SCAN. The HSE06 value comes from the same code and supercells as its levels, with no dispersion forces. The rev-vdW-DF2 value comes from single points in VASP on r²SCAN's structures and spins, at each charge within 0.5 eV of the lowest in r²SCAN. HSE06's and rev-vdW-DF2's formation energies haven't been checked against measurements."], "members": [{"member": "H", "r²SCAN+rVV10": 0.89, "HSE06": 1.0, "rev-vdW-DF2": 0.85}, {"member": "Li", "r²SCAN+rVV10": -1.04, "HSE06": -0.96, "rev-vdW-DF2": -0.99}, {"member": "B", "r²SCAN+rVV10": 2.39, "rev-vdW-DF2": 2.29}, {"member": "C", "r²SCAN+rVV10": 4.36, "HSE06": 4.62, "rev-vdW-DF2": 4.18}, {"member": "N", "r²SCAN+rVV10": 2.93, "HSE06": 3.34, "rev-vdW-DF2": 2.82}, {"member": "O", "r²SCAN+rVV10": -0.46, "HSE06": -0.15, "rev-vdW-DF2": -0.56}, {"member": "F", "r²SCAN+rVV10": -1.68, "HSE06": -1.41, "rev-vdW-DF2": -1.71}, {"member": "Na", "r²SCAN+rVV10": -0.73, "HSE06": -0.49, "rev-vdW-DF2": -0.52}, {"member": "Mg", "r²SCAN+rVV10": -0.44, "HSE06": -0.24, "rev-vdW-DF2": -0.43}, {"member": "Al", "note": "The charge in mid-gap is +1 in r²SCAN+rVV10, +1 in HSE06, +2 in rev-vdW-DF2.", "r²SCAN+rVV10": 0.7, "HSE06": 0.7, "rev-vdW-DF2": 0.63}, {"member": "Si", "note": "The charge in mid-gap is 0 in r²SCAN+rVV10, +2 in rev-vdW-DF2.", "r²SCAN+rVV10": 1.91, "rev-vdW-DF2": 1.66}, {"member": "P", "r²SCAN+rVV10": 2.1, "HSE06": 2.28, "rev-vdW-DF2": 1.8}, {"member": "Cl", "r²SCAN+rVV10": 0.49, "HSE06": 0.91, "rev-vdW-DF2": 0.36}, {"member": "Ar", "r²SCAN+rVV10": 2.45, "HSE06": 2.71, "rev-vdW-DF2": 2.41}, {"member": "K", "r²SCAN+rVV10": -0.27, "HSE06": 0.06, "rev-vdW-DF2": -0.14}, {"member": "Ti", "note": "The charge in mid-gap is +1 in r²SCAN+rVV10, +2 in rev-vdW-DF2.", "r²SCAN+rVV10": -0.31, "rev-vdW-DF2": -0.28}, {"member": "Cr", "note": "HSE06's value rests on elemental Cr, and a hybrid is poorly suited to a magnetic metal.", "r²SCAN+rVV10": 0.61, "HSE06": 0.35, "rev-vdW-DF2": 1.06}, {"member": "Mn", "note": "The charge in mid-gap is +2 in r²SCAN+rVV10, +2 in HSE06, +1 in rev-vdW-DF2. HSE06's value rests on elemental Mn, and a hybrid is poorly suited to a magnetic metal.", "r²SCAN+rVV10": 0.11, "HSE06": -0.35, "rev-vdW-DF2": 0.68}, {"member": "Fe", "r²SCAN+rVV10": 1.08, "rev-vdW-DF2": 1.19}, {"member": "Co", "note": "The charge in mid-gap is +1 in r²SCAN+rVV10, 0 in rev-vdW-DF2.", "r²SCAN+rVV10": 0.8, "rev-vdW-DF2": 0.94}, {"member": "Ni", "note": "The charge in mid-gap is 0 in r²SCAN+rVV10, +1 in HSE06, 0 in rev-vdW-DF2. HSE06's value rests on elemental Ni, and a hybrid is poorly suited to a magnetic metal.", "r²SCAN+rVV10": 0.59, "HSE06": 0.29, "rev-vdW-DF2": 0.49}, {"member": "Cu", "r²SCAN+rVV10": 0.66, "HSE06": 0.49, "rev-vdW-DF2": 0.63}, {"member": "Zn", "r²SCAN+rVV10": 0.56, "HSE06": 0.6, "rev-vdW-DF2": 0.54}, {"member": "As", "r²SCAN+rVV10": 1.89, "HSE06": 2.07, "rev-vdW-DF2": 1.56}, {"member": "Mo", "note": "The charge in mid-gap is +1 in r²SCAN+rVV10, +1 in HSE06, 0 in rev-vdW-DF2. HSE06's value rests on elemental Mo, and a hybrid is poorly suited to a metal with partly filled d bands.", "r²SCAN+rVV10": 1.83, "HSE06": 1.92, "rev-vdW-DF2": 1.7}, {"member": "Ru", "note": "The charge in mid-gap is +1 in r²SCAN+rVV10, +1 in HSE06, 0 in rev-vdW-DF2. HSE06's value rests on elemental Ru, and a hybrid is poorly suited to a metal with partly filled d bands.", "r²SCAN+rVV10": 1.34, "HSE06": 1.13, "rev-vdW-DF2": 1.36}, {"member": "Pd", "note": "HSE06's value rests on elemental Pd, and a hybrid is poorly suited to a metal with partly filled d bands.", "r²SCAN+rVV10": 0.26, "HSE06": -0.07, "rev-vdW-DF2": 0.2}, {"member": "Ag", "r²SCAN+rVV10": 0.78, "HSE06": 0.76, "rev-vdW-DF2": 0.74}, {"member": "Ta", "note": "The charge in mid-gap is +2 in r²SCAN+rVV10, +2 in HSE06, +1 in rev-vdW-DF2. HSE06's value rests on elemental Ta, and a hybrid is poorly suited to a metal with partly filled d bands.", "r²SCAN+rVV10": 1.35, "HSE06": 1.47, "rev-vdW-DF2": 1.22}, {"member": "W", "note": "The charge in mid-gap is +1 in r²SCAN+rVV10, +1 in HSE06, 0 in rev-vdW-DF2. HSE06's value rests on elemental W, and a hybrid is poorly suited to a metal with partly filled d bands.", "r²SCAN+rVV10": 2.81, "HSE06": 2.95, "rev-vdW-DF2": 2.55}, {"member": "Pt", "r²SCAN+rVV10": 0.57, "rev-vdW-DF2": 0.62}, {"member": "Au", "r²SCAN+rVV10": 1.05, "HSE06": 1.0, "rev-vdW-DF2": 0.96}], "agreement": {"margin": 0.1, "all methods": {"on_each_member's_sign": {"agree": 29, "disagree": 1, "too_close_to_tell": 2}, "on_each_pair's_order": {"agree": 438, "disagree": 22, "too_close_to_tell": 36}}, "rev-vdW-DF2 against r²SCAN+rVV10": {"on_each_member's_sign": {"agree": 32, "disagree": 0}, "on_each_pair's_order": {"agree": 450, "disagree": 7, "too_close_to_tell": 39}, "mean_difference": -0.0241, "mean_absolute_difference_as_percent_of_the_mean_size": 10.9, "mean_absolute_difference_in_changes_between_members_as_percent_of_their_mean_size": 13.6}, "HSE06 against r²SCAN+rVV10": {"on_each_member's_sign": {"agree": 23, "disagree": 1, "too_close_to_tell": 2}, "on_each_pair's_order": {"agree": 298, "disagree": 8, "too_close_to_tell": 19}, "mean_difference": 0.0708, "mean_absolute_difference_as_percent_of_the_mean_size": 16.8, "mean_absolute_difference_in_changes_between_members_as_percent_of_their_mean_size": 17.8}}}, {"quantity": "its charge with the Fermi level in mid-gap", "methods_and_checks": ["Each member is one guest atom in a supercell at one k-point, corrected for the cell's size, and usually by a larger cell in r²SCAN, which in narrow gaps has four. With VASP its structures were searched for in PBEsol and relaxed in r²SCAN, with rVV10 where that is named. The hybrids HSE06 and DD-RSH-CAM, in our DFT code, start mainly from those and from each other's, and r²SCAN's levels are set against HSE06's band edges, so the three aren't independent. Spin–orbit coupling is left out. Where an element has several sites, members may be on different ones. A value that isn't settled is left out, and the members' own records have further doubts. On 104 measured levels r²SCAN was 14% of the gap off on average, which passed our mark. It missed on 3d metals on a site and in Ge. On 105 measured levels HSE06 was 13% of the gap off on average, which passed our mark. It missed on 3d metals on a site, on interstitials and in Ge. On 98 measured levels DD-RSH-CAM was 16% of the gap off on average, which passed our mark. It missed on 3d metals on a site, on interstitials, in Ge, on single acceptors, on interstitial hydrogen and on 3d metals. The tests of the method as it's run here weren't blind: the calculation, and our rules for which values count, were refined after results on those cases had been seen, though nothing was fitted to them. In earlier blind tests against measurement, all three passed our mark on hydrogen and missed it on single donors, and r²SCAN passed it on 3d metals and missed it on single acceptors. In the tallies, a charge of 0 or two equal charges count as too close to tell."], "members": [{"member": "H", "r²SCAN+rVV10": 1.0, "HSE06": 1.0, "DD-RSH-CAM": 1.0}, {"member": "Li", "r²SCAN+rVV10": 1.0, "HSE06": 1.0, "DD-RSH-CAM": 1.0}, {"member": "B", "r²SCAN+rVV10": 1.0}, {"member": "C", "r²SCAN+rVV10": 0.0, "HSE06": 0.0, "DD-RSH-CAM": 0.0}, {"member": "N", "r²SCAN+rVV10": -1.0, "HSE06": -1.0, "DD-RSH-CAM": -1.0}, {"member": "O", "r²SCAN+rVV10": 0.0, "HSE06": 0.0, "DD-RSH-CAM": 0.0}, {"member": "F", "r²SCAN+rVV10": 1.0, "HSE06": 1.0, "DD-RSH-CAM": 1.0}, {"member": "Na", "r²SCAN+rVV10": 1.0, "HSE06": 1.0, "DD-RSH-CAM": 1.0}, {"member": "Mg", "r²SCAN+rVV10": 2.0, "HSE06": 2.0, "DD-RSH-CAM": 2.0}, {"member": "Al", "r²SCAN+rVV10": 1.0, "HSE06": 1.0, "DD-RSH-CAM": 1.0}, {"member": "Si", "r²SCAN+rVV10": 0.0, "DD-RSH-CAM": 0.0}, {"member": "P", "r²SCAN+rVV10": 1.0, "HSE06": 1.0, "DD-RSH-CAM": 1.0}, {"member": "Cl", "r²SCAN+rVV10": 1.0, "HSE06": 1.0, "DD-RSH-CAM": 1.0}, {"member": "Ar", "r²SCAN+rVV10": 0.0, "HSE06": 0.0, "DD-RSH-CAM": 0.0}, {"member": "K", "r²SCAN+rVV10": 1.0, "HSE06": 1.0, "DD-RSH-CAM": 1.0}, {"member": "Ti", "r²SCAN+rVV10": 1.0, "DD-RSH-CAM": 2.0}, {"member": "Cr", "r²SCAN+rVV10": 1.0, "HSE06": 1.0}, {"member": "Mn", "r²SCAN+rVV10": 2.0, "HSE06": 2.0}, {"member": "Fe", "r²SCAN+rVV10": 1.0}, {"member": "Co", "r²SCAN+rVV10": 1.0}, {"member": "Ni", "r²SCAN+rVV10": 0.0, "HSE06": 1.0}, {"member": "Cu", "r²SCAN+rVV10": 1.0, "HSE06": 1.0, "DD-RSH-CAM": 1.0}, {"member": "Zn", "r²SCAN+rVV10": 2.0, "HSE06": 2.0, "DD-RSH-CAM": 2.0}, {"member": "As", "r²SCAN+rVV10": 1.0, "HSE06": 1.0, "DD-RSH-CAM": 1.0}, {"member": "Mo", "r²SCAN+rVV10": 1.0, "HSE06": 1.0, "DD-RSH-CAM": 1.0}, {"member": "Ru", "r²SCAN+rVV10": 1.0, "HSE06": 1.0, "DD-RSH-CAM": 0.0}, {"member": "Pd", "r²SCAN+rVV10": 0.0, "HSE06": 0.0, "DD-RSH-CAM": 0.0}, {"member": "Ag", "r²SCAN+rVV10": 1.0, "HSE06": 1.0, "DD-RSH-CAM": 1.0}, {"member": "Ta", "r²SCAN+rVV10": 2.0, "HSE06": 2.0, "DD-RSH-CAM": 2.0}, {"member": "W", "r²SCAN+rVV10": 1.0, "HSE06": 1.0, "DD-RSH-CAM": 1.0}, {"member": "Pt", "r²SCAN+rVV10": 0.0, "DD-RSH-CAM": 0.0}, {"member": "Au", "r²SCAN+rVV10": 1.0, "HSE06": 1.0, "DD-RSH-CAM": 1.0}], "agreement": {"all methods": {"on_each_member's_sign": {"agree": 21, "disagree": 0, "too_close_to_tell": 8}, "on_each_pair's_order": {"agree": 212, "disagree": 0, "too_close_to_tell": 185}}, "HSE06 against r²SCAN+rVV10": {"on_each_member's_sign": {"agree": 21, "disagree": 0, "too_close_to_tell": 5}, "on_each_pair's_order": {"agree": 173, "disagree": 0, "too_close_to_tell": 152}, "mean_difference": 0.0385, "mean_absolute_difference_as_percent_of_the_mean_size": 4.0, "mean_absolute_difference_in_changes_between_members_as_percent_of_their_mean_size": 10.7}, "DD-RSH-CAM against r²SCAN+rVV10": {"on_each_member's_sign": {"agree": 19, "disagree": 0, "too_close_to_tell": 7}, "on_each_pair's_order": {"agree": 178, "disagree": 0, "too_close_to_tell": 147}, "mean_difference": 0.0, "mean_absolute_difference_as_percent_of_the_mean_size": 8.7, "mean_absolute_difference_in_changes_between_members_as_percent_of_their_mean_size": 22.0}}}, {"quantity": "the distance from the guest to its nearest atom at that charge, in Å", "methods_and_checks": ["It is VASP's, in the first supercell, after a search in PBEsol, and wasn't checked against measurement. Each functional relaxes from the last one's structure, and stops once it's predicted to gain under 8 meV more (16 in r²SCAN, after its first step), so distances may be a few hundredths of an Å off its own minimum, or still the last one's."], "members": [{"member": "H", "r²SCAN+rVV10": 1.74}, {"member": "Li", "r²SCAN+rVV10": 2.81}, {"member": "B", "r²SCAN+rVV10": 2.2}, {"member": "C", "r²SCAN+rVV10": 2.05}, {"member": "N", "r²SCAN+rVV10": 1.96}, {"member": "O", "r²SCAN+rVV10": 1.98}, {"member": "F", "r²SCAN+rVV10": 2.16}, {"member": "Na", "r²SCAN+rVV10": 2.94}, {"member": "Mg", "r²SCAN+rVV10": 2.84}, {"member": "Al", "r²SCAN+rVV10": 2.58}, {"member": "Si", "r²SCAN+rVV10": 2.48}, {"member": "P", "r²SCAN+rVV10": 2.44}, {"member": "Cl", "r²SCAN+rVV10": 2.57}, {"member": "Ar", "r²SCAN+rVV10": 3.09}, {"member": "K", "r²SCAN+rVV10": 3.09}, {"member": "Ti", "r²SCAN+rVV10": 2.61}, {"member": "Cr", "r²SCAN+rVV10": 2.78}, {"member": "Mn", "r²SCAN+rVV10": 2.74}, {"member": "Fe", "r²SCAN+rVV10": 2.53}, {"member": "Co", "r²SCAN+rVV10": 2.55}, {"member": "Ni", "r²SCAN+rVV10": 2.52}, {"member": "Cu", "r²SCAN+rVV10": 2.58}, {"member": "Zn", "r²SCAN+rVV10": 2.59}, {"member": "As", "r²SCAN+rVV10": 2.55}, {"member": "Mo", "r²SCAN+rVV10": 2.64}, {"member": "Ru", "r²SCAN+rVV10": 2.53}, {"member": "Pd", "r²SCAN+rVV10": 2.67}, {"member": "Ag", "r²SCAN+rVV10": 2.8}, {"member": "Ta", "r²SCAN+rVV10": 2.63}, {"member": "W", "r²SCAN+rVV10": 2.62}, {"member": "Pt", "r²SCAN+rVV10": 2.54}, {"member": "Au", "r²SCAN+rVV10": 2.59}]}]}